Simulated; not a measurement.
{"material": "amorphous C₆₅H₃₅ at 1.858 g/cm³", "family": "covalent amorphous films", "design": {"base": "C", "second": "H", "second_percent": 35, "third": null, "third_percent": 0, "fourth": null, "fourth_percent": 0, "packing": 70}, "nominal_atomic_percent": {"C": 65.0, "H": 35.0}, "method": "One cell of this glass, which learned potentials quenched from the melt and DFT then relaxed. One cell's values scatter about the glass's. Springs hindered gas molecules from forming while it was hot, and where there is Si they also hinder any O from bonding to C or H. The density is an input. So fast a quench leaves far more dangling bonds than a real film has, and the composition may really crystallise or unmix. VASP then calculated the cells in r²SCAN+rVV10 at one k-point, without spin. A cell counts as relaxed if no force is over 0.15 eV/Å. A learned potential proposes how the ions follow a strain or a field, and directions in which it slides are pinned. That can leave one cell's modulus a fifth too high. The moduli are Voigt's averages, an upper bound. Neighbours are counted within 0.4 Å of the sum of their covalent radii but not across four-membered rings, and their means are over the atoms other than hydrogen. The mean bond length averages each kind of bond's median, and leaves out bonds to hydrogen. The formation energy is from the elements' crystals and molecules, whose runs had their own cutoff and k-meshes, with no correction. The electrons' responses are plain r²SCAN's. The spectrum is of independent electrons on a finer mesh, with the empty bands raised by HSE06's shift. The index is at 633 nm, from ε∞ in a finite field, with that spectrum's dispersion. A defect's absorption can pull a cell's index below √ε∞.", "check_against_measurements": {"summary": "Against measurements on deposited films, at their measured densities, this method's mean error, and its root-mean-square error in a change, were: Young's modulus 15% high and 31% (9 cases, and 4 with no value); index 31% high and 76% (10 cases, and 7 with no value); dielectric constant κ 4% low and 23% (13 cases, and 1 with no value). Over amorphous materials of all sorts, they were 1% high and 2% for 50 bond lengths, and 1% high and 13% for 53 coordination numbers. The index did no better than predicting no change. No formation energy or thermal conductivity was compared.", "properties": {"Young's modulus": {"bar": "missed, with an error in a change of 31%, against a bar of 22% and 143% for predicting no change", "least_change_taken_as_resolved": "37%"}, "dielectric constant κ": {"bar": "missed, with an error in a change of 23%, against a bar of 15% and 40% for predicting no change", "least_change_taken_as_resolved": "27%"}, "mean bond length": {"bar": "missed, with an error in a change of 2.7% among films, against a bar of 2% and 22% for predicting no change", "least_change_taken_as_resolved": "4%"}, "mean coordination number": {"bar": "missed, with an error in a change of 13% (15% among films), against a bar of 10% and 69% for predicting no change", "least_change_taken_as_resolved": "17%"}}, "failed": {"refractive index": "an error in a change of 76%, against a bar of 3.5% and 18% for predicting no change"}}, "atoms_in_the_cell": {"C": 86, "H": 46}, "density_g_per_cm3": 1.858, "youngs_modulus_gpa": 125.862, "mean_coordination": 3.256, "mean_bond_length_angstrom": 1.454, "formation_energy_ev_per_atom": 0.254, "pressure_gpa": 3.577, "bulk_modulus_gpa": 85.258, "shear_modulus_gpa": 50.186, "hse06_gap_between_levels_at_gamma_ev": 0.304, "failures": ["It gave no response to a field. Its gap in r²SCAN is under 0.25 eV, which is too narrow for a finite field."], "structure_from_the_learned_potential": {"cubic_cell_side_angstrom": 9.881, "positions_angstrom": {"C": [[7.545, 9.868, 9.298], [2.468, 7.72, 8.903], [6.223, 2.054, 9.457], [3.483, 9.599, 2.165], [3.483, 7.516, 7.921], [2.025, 4.761, 5.761], [2.389, 4.323, 8.304], [3.4, 3.632, 8.85], [7.31, 4.745, 1.875], [6.189, 7.414, 4.474], [6.498, 3.09, 7.282], [8.374, 0.483, 8.206], [1.634, 8.852, 8.843], [5.381, 3.067, 2.371], [4.728, 1.304, 6.127], [8.709, 4.744, 2.432], [1.311, 8.919, 3.102], [5.846, 2.116, 8.07], [4.38, 9.863, 8.129], [7.212, 6.776, 3.596], [0.118, 9.03, 4.049], [5.068, 8.358, 6.302], [4.316, 8.613, 7.521], [9.611, 4.538, 1.372], [2.398, 6.759, 0.229], [0.826, 1.998, 2.045], [0.818, 9.355, 7.703], [5.636, 8.742, 4.157], [3.685, 6.207, 7.322], [7.282, 4.205, 7.918], [1.171, 2.551, 6.588], [3.449, 3.712, 3.599], [9.076, 4.9, 0.185], [5.173, 6.296, 1.979], [1.496, 5.93, 4.871], [4.897, 3.889, 3.338], [3.249, 4.101, 5.101], [1.445, 9.759, 9.866], [4.906, 7.717, 1.629], [6.671, 6.108, 2.303], [7.061, 7.887, 0.635], [7.285, 6.602, 1.015], [6.513, 3.223, 0.222], [7.95, 0.604, 6.94], [0.288, 1.795, 0.801], [9.26, 5.56, 3.403], [3.889, 0.383, 5.328], [2.456, 7.511, 1.517], [3.197, 2.374, 2.893], [3.63, 8.241, 1.806], [5.669, 0.076, 1.049], [5.567, 2.075, 5.362], [7.822, 8.56, 9.573], [0.58, 6.938, 5.568], [0.954, 3.735, 5.991], [4.509, 0.635, 1.749], [1.952, 1.512, 2.987], [4.336, 2.0, 2.186], [9.397, 7.684, 4.733], [0.096, 1.674, 6.954], [8.986, 9.847, 3.326], [2.274, 0.048, 2.846], [7.656, 5.281, 0.409], [8.509, 1.939, 4.879], [6.227, 7.467, 6.062], [7.29, 5.458, 7.088], [4.88, 5.621, 7.023], [6.491, 0.718, 0.099], [0.622, 0.931, 9.601], [8.901, 1.38, 6.18], [6.18, 6.165, 6.79], [1.145, 4.184, 8.967], [0.04, 4.962, 8.925], [0.832, 5.316, 3.654], [5.914, 8.557, 1.202], [6.511, 3.488, 1.612], [2.445, 5.344, 7.208], [8.53, 1.199, 3.629], [1.324, 7.831, 2.218], [7.608, 2.968, 4.891], [6.732, 4.502, 9.324], [4.966, 1.144, 7.491], [4.798, 9.109, 5.181], [6.543, 2.889, 5.91], [8.561, 6.69, 3.916], [0.012, 0.767, 8.215]], "H": [[4.482, 6.037, 2.781], [8.643, 8.05, 9.088], [2.378, 6.489, 4.533], [5.312, 6.751, 4.346], [5.868, 9.322, 3.291], [3.202, 6.037, 0.125], [4.029, 4.847, 5.208], [3.206, 2.945, 9.668], [5.596, 1.852, 4.312], [0.026, 6.424, 6.355], [1.171, 3.446, 9.747], [9.739, 5.697, 8.155], [1.936, 9.701, 0.919], [1.437, 9.615, 6.841], [1.625, 6.015, 7.435], [5.482, 4.648, 3.828], [5.784, 5.036, 9.21], [8.729, 8.157, 5.455], [0.79, 4.431, 1.496], [2.961, 0.084, 5.809], [2.946, 4.491, 3.002], [4.412, 3.713, 8.521], [7.291, 3.326, 3.923], [0.948, 4.233, 3.684], [3.669, 0.845, 4.382], [0.264, 2.734, 2.592], [0.396, 7.305, 2.022], [7.126, 8.02, 6.368], [3.965, 0.075, 9.122], [0.103, 8.62, 7.339], [9.293, 2.41, 0.624], [9.811, 4.012, 5.764], [1.459, 6.218, 0.2], [8.308, 3.841, 8.017], [4.925, 5.604, 1.169], [1.211, 7.666, 6.066], [7.941, 1.67, 2.848], [6.984, 0.324, 6.562], [1.514, 1.69, 3.978], [0.444, 9.598, 4.922], [3.555, 3.265, 5.719], [2.166, 2.287, 6.926], [4.834, 4.55, 6.914], [8.241, 5.858, 6.769], [8.694, 9.468, 2.351], [1.391, 5.644, 2.779]]}}, "structure_relaxed_by_dft": {"cubic_cell_side_angstrom": 9.881, "positions_angstrom": {"C": [[7.516, 9.849, 9.221], [2.424, 7.737, 8.918], [6.221, 2.072, 9.401], [3.463, 9.612, 2.112], [3.451, 7.54, 7.921], [2.053, 4.757, 5.78], [2.403, 4.291, 8.317], [3.439, 3.661, 8.896], [7.321, 4.746, 1.865], [6.181, 7.396, 4.491], [6.496, 3.137, 7.227], [8.366, 0.464, 8.142], [1.55, 8.817, 8.87], [5.369, 3.085, 2.346], [4.732, 1.311, 6.082], [8.738, 4.77, 2.431], [1.334, 8.907, 3.161], [5.838, 2.157, 8.017], [4.355, 0.029, 8.135], [7.23, 6.784, 3.619], [0.119, 9.021, 4.099], [5.069, 8.395, 6.329], [4.291, 8.641, 7.551], [9.648, 4.516, 1.375], [2.402, 6.757, 0.257], [0.78, 2.001, 2.063], [0.883, 9.439, 7.671], [5.577, 8.701, 4.145], [3.688, 6.221, 7.358], [7.308, 4.225, 7.884], [1.188, 2.532, 6.557], [3.445, 3.713, 3.607], [9.104, 4.87, 0.188], [5.212, 6.313, 1.965], [1.528, 5.917, 4.881], [4.894, 3.894, 3.328], [3.255, 4.077, 5.119], [1.182, 9.617, 0.07], [4.914, 7.731, 1.601], [6.695, 6.119, 2.306], [7.062, 7.893, 0.612], [7.345, 6.632, 1.044], [6.523, 3.234, 0.199], [7.933, 0.661, 6.888], [0.234, 1.793, 0.827], [9.278, 5.562, 3.421], [3.87, 0.383, 5.303], [2.457, 7.482, 1.559], [3.186, 2.386, 2.878], [3.63, 8.248, 1.788], [5.653, 0.095, 0.999], [5.572, 2.08, 5.315], [7.802, 8.546, 9.522], [0.621, 6.924, 5.593], [0.971, 3.75, 6.025], [4.496, 0.655, 1.692], [1.93, 1.522, 2.979], [4.321, 2.025, 2.153], [9.419, 7.668, 4.781], [0.088, 1.702, 6.945], [8.972, 9.804, 3.356], [2.252, 0.053, 2.823], [7.689, 5.281, 0.414], [8.524, 1.963, 4.826], [6.249, 7.505, 6.091], [7.318, 5.506, 7.096], [4.889, 5.657, 7.021], [6.465, 0.717, 0.011], [0.523, 0.883, 9.638], [8.899, 1.431, 6.147], [6.198, 6.209, 6.814], [1.143, 4.098, 8.947], [0.043, 4.889, 8.909], [0.85, 5.278, 3.68], [5.906, 8.575, 1.156], [6.53, 3.482, 1.593], [2.465, 5.337, 7.242], [8.532, 1.177, 3.604], [1.354, 7.783, 2.306], [7.604, 2.977, 4.828], [6.768, 4.516, 9.302], [4.967, 1.17, 7.453], [4.756, 9.09, 5.183], [6.543, 2.921, 5.857], [8.574, 6.677, 3.962], [9.871, 0.783, 8.199]], "H": [[4.529, 6.05, 2.78], [8.64, 8.039, 9.052], [2.412, 6.469, 4.528], [5.338, 6.677, 4.409], [5.811, 9.285, 3.275], [3.234, 6.066, 0.128], [4.063, 4.797, 5.243], [3.268, 2.935, 9.687], [5.58, 1.881, 4.257], [0.084, 6.4, 6.389], [1.174, 3.352, 9.725], [9.749, 5.632, 8.14], [1.504, 9.468, 1.066], [1.613, 9.788, 6.939], [1.633, 5.998, 7.474], [5.477, 4.653, 3.83], [5.824, 5.064, 9.181], [8.75, 8.13, 5.519], [0.823, 4.371, 1.495], [2.94, 0.116, 5.807], [2.948, 4.503, 3.015], [4.455, 3.866, 8.632], [7.257, 3.301, 3.858], [0.934, 4.191, 3.762], [3.649, 0.828, 4.346], [0.22, 2.741, 2.619], [0.414, 7.264, 2.131], [7.158, 8.066, 6.359], [3.88, 0.178, 9.1], [0.218, 8.739, 7.171], [9.256, 2.436, 0.64], [9.821, 4.074, 5.898], [1.478, 6.183, 0.22], [8.334, 3.84, 7.968], [4.955, 5.614, 1.157], [1.269, 7.649, 6.086], [7.929, 1.619, 2.811], [6.96, 0.397, 6.505], [1.516, 1.693, 3.989], [0.433, 9.608, 4.97], [3.54, 3.221, 5.724], [2.196, 2.217, 6.827], [4.859, 4.589, 6.859], [8.271, 5.929, 6.802], [8.666, 9.368, 2.403], [1.424, 5.557, 2.798]]}}, "run_times": ["melt and quenches on learned NEPs in LAMMPS, and an anneal on PET-MAD-S 1.6, 6 runs (131 to 132 atoms): 4,427 to 7,813 s each on 4 vCPUs (AMD EPYC, Intel Xeon).", "r²SCAN+rVV10 relaxation in VASP, 6 runs (131 to 132 atoms): 322 to 588 s each on 16 vCPUs (AMD EPYC, Intel Xeon).", "r²SCAN response to a field in VASP, with no result, 3 runs: 50 to 69 s each on 16 vCPUs (AMD EPYC).", "r²SCAN+rVV10 elastic constants in VASP, 6 runs (131 to 132 atoms): 555 to 1,048 s each on 16 vCPUs (AMD EPYC, Intel Xeon).", "HSE06 levels in VASP, 4 runs (131 to 132 atoms): 89 to 660 s each on 16 vCPUs (AMD EPYC).", "r²SCAN optical spectrum in VASP, 4 runs (131 to 132 atoms): 289 to 397 s each on 16 vCPUs (AMD EPYC, Intel Xeon).", "r²SCAN response to a field in VASP (132 atoms): 1,684 s on 16 vCPUs (AMD EPYC).", "a step, with no result: 7,968 s on 16 vCPUs (AMD EPYC).", "r²SCAN+rVV10 force constants in VASP (132 atoms): 806 s on 16 vCPUs (AMD EPYC)."]}